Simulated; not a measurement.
{"formula": "BiScO3", "space_group": "R3c", "property": "Seebeck coefficient against doping and temperature", "of": {"carriers": "electrons"}, "method": {"name": "Boltzmann equation at a constant relaxation time, on HSE06's bands with spin–orbit coupling, as our own script fitted them to its levels and r²SCAN's", "program": "The DFT code and BoltzTraP2 26.3.1", "known_error": "In our only tests with gaps over 1 eV in r²SCAN, on three oxides and TiCoSb, whose gaps reach 2.2 eV, it fell short of all 14 measured coefficients, typically by a third."}, "notes": ["BoltzTraP2 interpolated the bands from 249 k-points that symmetry leaves distinct, and misses further points near the edges by about 2 meV.", "Each mass is that of one parabolic band with as many electrons and the same conductivity or Seebeck coefficient.", "The values without an axis are for grains of all orientations side by side.", "While one sign of carrier conducts, the coefficient depends on how the relaxation time changes with energy, and not on its length. The second set of values has scattering in proportion to the density of states, which in doped crystals missed measurements by more, nearly always falling short, and sometimes had the wrong sign.", "The highest power factor is sought among the dopings of 10¹⁷ to 10²¹ per cm³ that give the coefficient the carriers' own sign, and leave the Fermi level within 0.5 eV of the gap.", "Doping only moves the Fermi level in the static crystal's bands, which is crude at 10²¹ per cm³. Phonon drag and polarons are left out, and whether the crystal can be so doped or so heated isn't calculated.", "The remaining notes are on the crystal's structure and ground state.", "With spin–orbit coupling a gap in r²SCAN is usually too narrow, so it needn't be nearer the real one than the gap without."], "values": {"net_doping_per_cm3": [1e+18, 1e+19, 1e+20, 1e+21], "seebeck_coefficient_microvolt_per_K": {"300 K": [-544, -348, -166, -48], "600 K": [-639, -442, -249, -88], "900 K": [-693, -495, -299, -122]}, "seebeck_coefficient_with_scattering_by_density_of_states_microvolt_per_K": {"300 K": [-486, -291, -119, -14], "600 K": [-580, -382, -192, -34], "900 K": [-631, -433, -238, -61]}, "seebeck_coefficient_by_axis_microvolt_per_K": {"a": {"300 K": [-546, -349, -166, -50], "600 K": [-642, -444, -252, -93], "900 K": [-698, -500, -304, -129]}, "c": {"300 K": [-542, -346, -164, -44], "600 K": [-634, -436, -243, -76], "900 K": [-682, -484, -288, -105]}}, "conductivity_over_relaxation_time_1e18_per_ohm_m_s": {"300 K": [0.036, 0.36, 3.4, 27], "600 K": [0.032, 0.32, 3.1, 25], "900 K": [0.027, 0.27, 2.6, 21]}, "conductivity_over_relaxation_time_by_axis_1e18_per_ohm_m_s": {"a": {"300 K": [0.035, 0.35, 3.4, 28], "600 K": [0.031, 0.31, 3.1, 25], "900 K": [0.027, 0.27, 2.7, 22]}, "c": {"300 K": [0.038, 0.37, 3.5, 27], "600 K": [0.032, 0.32, 3.1, 23], "900 K": [0.026, 0.26, 2.5, 19]}}, "fermi_level_above_the_conduction_band_bottom_eV": {"300 K": [-0.1, -0.04, 0.04, 0.21], "600 K": [-0.26, -0.14, -0.01, 0.19], "900 K": [-0.44, -0.26, -0.08, 0.15]}, "conductivity_mass_in_electron_masses": {"300 K": [0.78, 0.78, 0.82, 1.0], "600 K": [0.89, 0.89, 0.92, 1.1], "900 K": [1.1, 1.1, 1.1, 1.3]}, "seebeck_mass_in_electron_masses": {"300 K": [1.5, 1.5, 1.5, 1.6], "600 K": [1.5, 1.5, 1.6, 1.5], "900 K": [1.6, 1.6, 1.6, 1.5]}, "highest_power_factor_over_relaxation_time_1e10_W_per_m_K2_s": {"300 K": 9.7, "600 K": 24, "900 K": 35}, "doping_at_that_power_factor_per_cm3": {"300 K": 2e+20, "600 K": 4e+20, "900 K": 5e+20}, "seebeck_coefficient_at_that_power_factor_microvolt_per_K": {"300 K": -135, "600 K": -150, "900 K": -168}, "gap_of_these_bands_eV": 3.82}, "structure": {"cell": {"a": 5.756, "c": 14.423}, "sites": [["Bi", "6a", 0, 0, 0], ["Sc", "6a", 0, 0, 0.2148], ["O", "18b", 0.1013, 0.359, 0.2772]], "relaxed_in": "r²SCAN", "starting_structure": "a calculated one from the Materials Project"}, "ground_state": {"method": "r²SCAN", "program": "dft", "energy_above_hull_meV_per_atom": 27, "magnetic_order": "none"}, "notes_on_the_results": {"notes": ["The bands are r²SCAN's, corrected by a fit to HSE06's own levels at 53 k-points. Near the edges the fit misses a point that is left out of it by about 3 meV, on average.", "The bands have a gap of 3.82 eV, against a gap of 3.14 eV in r²SCAN with spin–orbit coupling.", "Within 0.3 eV of their bottom, the conduction bands have minima at a point near k = (0.1, 0.45, 1) (6 valleys, in one spin–orbit branch). Here k is in the reciprocal axes of the conventional cell. Valleys with a barrier of under 15 meV between them count as one. Where the coupling parts the spins, a valley that is named for a point may lie beside it.", "The remaining notes are on the crystal's structure and ground state.", "Without spin–orbit coupling, a wide gap in r²SCAN of an oxide of Bi is typically within about 10% of the measured edge of absorption."]}, "run_times": {"this_property": ["r²SCAN+SOC single point with band energies, 4 runs (10 atoms, 4×4×4 k-mesh): from 8 s (bands at 22 k-points) to 17 s (bands at 116 k-points) on 16 vCPUs (AMD EPYC), summing to 57 s.", "r²SCAN+SOC single point with band energies, 3 runs (10 atoms, 4×4×4 k-mesh): from 10 s (bands at 7 k-points) to 23 s (bands at 14 k-points) on 4 vCPUs, summing to 48 s.", "Gaussian-process model of a hybrid's correction to the bands, 3 runs: 1 to 2 s each on 4 vCPUs (Intel Xeon), summing to 5 s.", "HSE06+SOC single point with band energies, 2 runs (10 atoms, 3×3×3 k-mesh, light settings): 85 s (bands at 20 k-points) and 3.3 min (bands at 27 k-points) on 16 vCPUs.", "BoltzTraP2, band interpolation and Boltzmann transport (10 atoms, 12 bands, 249 irreducible k-points): 7 s on 4 vCPUs (Intel Xeon).", "BoltzTraP2, band interpolation and search for valleys (10 atoms, 12 bands, 249 irreducible k-points): 3 s on 4 vCPUs (Intel Xeon).", "Together these used 95 vCPU-minutes."]}}